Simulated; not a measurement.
{"formula": "Ca2Pt4CuSn3", "space_group": "P-4m2", "property": "relaxed structure and formation energy", "method": {"name": "r²SCAN", "program": "our DFT code", "known_error": "On alloys and other crystals with few anions or none in our tests, it missed measured formation enthalpies by 0.05 eV per atom and volumes by 1.5% on average. Its competing phases and elements may have used any of our builds. Put on one zero, their energies agreed within 0.13 meV per atom in nine of ten, but about one magnetic run in fifty ended in another state."}, "notes": ["A learned potential took the relaxation's first steps, and DFT finished it. No distortion of lower symmetry was looked for, except any that an order of spins or orbitals brings, so the crystal may be unstable against one.", "The values with spin–orbit coupling rest on a further run, with no atom moved. All the others leave it out. In our tests on six compounds, our DFT code and VASP differed by 0.01 eV per atom on average in the coupling's effect on the formation energy.", "The hull is built from a list of measured and predicted phases of these elements, in the same method. Most of those were relaxed by a learned potential and then loosely by DFT, which in a few left the potential's cell as it was.", "In our tests the cohesive energies of 22 transition metals missed by 0.4 eV per atom on average, and a compound carries its elements' errors in proportion.", "The states at the Fermi level are averaged over about 0.1 eV.", "A label such as Pt1 counts that element's sites, in the structure's order.", "The formation energy is relative to fcc Ca, fcc Pt, fcc Cu and grey Sn.", "Our list of phases has no other structure of this formula, so none was compared.", "r²SCAN puts grey tin, the reference for Sn, about 0.1 eV per atom too far below white tin, the metal (against the real difference in Mehl et al., arXiv:2010.07168). So a metal's formation energy can be about 0.1 eV too high for each Sn atom, as our fit to measured intermetallics also finds, with a wide scatter. That changes its energy above the hull only where elemental Sn is a competing phase."], "values": {"formation_energy_eV_per_atom": -0.718, "energy_above_hull_meV_per_atom": 69, "cohesive_energy_eV_per_atom": 4.77, "band_gap_eV": 0.0, "states_at_fermi_level_per_eV_per_atom": 0.5, "unenhanced_sommerfeld_coefficient_mJ_per_K2_per_mol_of_atoms": 1.17, "density_g_per_cm3": 10.25, "volume_Å3_per_atom": 20.75, "magnetic_order": "none", "formation_energy_with_spin_orbit_eV_per_atom": -0.69, "band_gap_with_spin_orbit_eV": 0.0, "states_at_fermi_level_with_spin_orbit_per_eV_per_atom": 0.49, "dimensions_of_bonding": 3, "is_polar": false, "nearest_neighbours_Å": {"Pt–Sn": 2.6, "Pt–Cu": 2.65, "Ca–Pt": 3.18}, "neighbours": {"Ca": "8 Pt (4 at 3.18 and 4 at 3.77 Å), 6 Sn (4 at 3.34 and 2 at 3.43 Å) and 2 Cu at 3.43 Å", "Pt1 and Pt2": "4 Sn at 2.66 Å, 4 Pt at 2.98 Å and 4 Ca at 3.77 Å", "Pt3": "3 Sn (1 at 2.60 and 2 at 2.65 Å), 2 Cu at 2.65 Å and 4 Ca at 3.18 Å", "Cu": "4 Pt at 2.65 Å, 4 Sn at 2.98 Å and 4 Ca at 3.43 Å [distorted cuboctahedron]", "Sn1": "4 Pt at 2.65 Å, 4 Cu at 2.98 Å and 4 Ca at 3.43 Å [distorted cuboctahedron]", "Sn2": "5 Pt (1 at 2.60 and 4 at 2.66 Å) and 4 Ca at 3.34 Å"}, "lowest_mixture_of_other_formulas": [{"formula": "CaPtSn", "space_group": "Pnma", "share_of_atoms": 0.471, "formation_energy_eV_per_atom": -1.0, "structure_is_from": "the Materials Project"}, {"formula": "PtSn", "space_group": "P6_3/mmc", "share_of_atoms": 0.286, "formation_energy_eV_per_atom": -0.607, "structure_is_from": "the Materials Project"}, {"formula": "CaPt2", "space_group": "Fd-3m", "share_of_atoms": 0.129, "formation_energy_eV_per_atom": -1.024, "structure_is_from": "the Materials Project"}, {"formula": "PtCu7", "space_group": "Fm-3m", "share_of_atoms": 0.114, "formation_energy_eV_per_atom": -0.088, "structure_is_from": "Alexandria"}], "energy_above_that_mixture_meV_per_atom": 69}, "structure": {"cell": {"a": 4.217, "c": 11.666}, "sites": [["Ca", "2g", 0, 0.5, 0.2682], ["Pt", "1a", 0, 0, 0], ["Pt", "1b", 0.5, 0.5, 0], ["Pt", "2g", 0, 0.5, 0.6382], ["Cu", "1c", 0.5, 0.5, 0.5], ["Sn", "1d", 0, 0, 0.5], ["Sn", "2g", 0, 0.5, 0.8611]], "relaxed_in": "r²SCAN", "before_relaxation": {"source": "a calculated one from the Alexandria database", "space_group": "P-4m2", "cell": {"a": 4.178, "c": 12.143}, "sites": [["Ca", "2g", 0, 0.5, 0.2736], ["Pt", "1a", 0, 0, 0], ["Pt", "1b", 0.5, 0.5, 0], ["Pt", "2g", 0, 0.5, 0.6426], ["Cu", "1c", 0.5, 0.5, 0.5], ["Sn", "1d", 0, 0, 0.5], ["Sn", "2g", 0, 0.5, 0.86]]}}, "notes_on_the_results": {"notes": ["No lower state came from starting with parallel or opposed spins. The first, coarse run had moments, which died in the relaxation."]}, "run_times": {"relaxation_and_ground_state": ["The learned potential PET-MAD, first guess at the structure, which DFT may not use (10 atoms): 12 s on 4 vCPUs (AMD EPYC).", "Our DFT code, r²SCAN single point, 8 runs: from 16 s (10 atoms, 144 k-points, light settings) to 90 s (20 atoms, 72 k-points, spin-polarised, light settings) on 4 vCPUs (Intel Xeon), summing to 4.7 min.", "Our DFT code, r²SCAN single point, 2 runs (20 atoms, 72 k-points, spin-polarised, light settings): 37 to 52 s each on 16 vCPUs (Intel Xeon).", "Our DFT code, r²SCAN relaxation, 2 runs (10 atoms, 196 k-points, spin-polarised, 6 steps): 26 to 62 s each on 16 vCPUs (Intel Xeon).", "Our DFT code, r²SCAN single point with band energies (10 atoms, 256 k-points, bands at 121 k-points): 16 s on 16 vCPUs (Intel Xeon).", "Our DFT code, r²SCAN single point with density of states (10 atoms, 147 k-points, 1,176-point k-mesh for the density of states): 11 s on 16 vCPUs (Intel Xeon).", "Our DFT code, r²SCAN+SOC single point with density of states (10 atoms, 147 k-points, 1,176-point k-mesh for the density of states): 87 s on 16 vCPUs (Intel Xeon).", "Together these used 97 vCPU-minutes."]}}